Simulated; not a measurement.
{"formula": "CaAgVO4", "space_group": "Pnma", "property": "surface energy and band edges", "of": {"face": "(0 0 1)", "termination": "half a plane of O, with half a plane of O at 0.34 Å, Ag at 0.77 Å, V at 1.16 Å, 2 O at 2.16 Å, Ca at 2.39 Å, Ca at 2.67 Å, 2 O at 2.91 Å, V at 3.90 Å, Ag at 4.29 Å and 2 O at 4.70 Å beneath it as cut"}, "method": {"name": "r²SCAN on a slab, with HSE06 for the band edges that are marked so", "program": "dft", "known_error": "In our tests on ten faces, ionisation energies were on average 0.4 eV off in HSE06 and 0.8 in r²SCAN, and up to 1.1 and 1.7 too low (MgO), and seven faces' affinities 0.3 and 0.4 eV off on average, and up to 0.9 and 1.2; the surface energy is untested."}, "notes": ["The cut isn't flat, but goes round some atoms.", "The cut breaks 9.6 Ca–O (2.35 Å) bonds per nm², besides 9.6 Ag–O (2.97 Å) contacts, for the two new faces together.", "The slab is bare and stoichiometric. A learned potential (PET-OMat) chose its cut and starting positions, from which r²SCAN relaxed it, with its middle held. A reconstruction may have been missed.", "The remaining notes are on the crystal's structure and ground state.", "r²SCAN puts Cu's and Ag's filled d levels too high, so such a compound's gap is typically 0.8 to 1.5 eV too narrow, and can close."], "values": {"surface_energy_J_per_m2": 0.61, "ionisation_energy_eV": 6.54, "electron_affinity_eV": 4.02, "ionisation_energy_hse06_eV": 7.33, "electron_affinity_hse06_eV": 3.59, "gap_at_face_eV": 2.51, "tensile_surface_stress_averaged_over_directions_N_per_m": 1.1, "outer_atoms_move_out_from_slab_middle_A": {"O": -0.28}}, "structure": {"cell": {"a": 7.035, "b": 5.896, "c": 9.346}, "sites": [["Ag", "4c", 0.2166, 0.25, 0.062], ["Ca", "4c", 0.4988, 0.25, 0.7651], ["V", "4c", 0.2417, 0.25, 0.3967], ["O", "4c", 0.0316, 0.25, 0.4844], ["O", "4c", 0.4191, 0.25, 0.5207], ["O", "8d", 0.2434, 0.509, 0.79]], "relaxed_in": "r²SCAN", "starting_structure": "a calculated one from the Materials Cloud three-dimensional crystals database, as copied in the data set Massive Atomic Diversity", "slab": {"atoms": 84, "thickness_A": 28.0, "surface_cell": {"a": 5.9, "b": 7.04, "gamma": 90.0}}}, "ground_state": {"method": "r²SCAN", "program": "dft", "energy_above_hull_meV_per_atom": 0, "magnetic_order": "none"}, "run_times": {"this_property": ["The learned potential PET-OMat, first guess at the structure, which DFT may not use (28 atoms): 13 s on 4 vCPUs (AMD EPYC).", "The learned potential PET-OMat, screening and relaxations of candidate slabs, 3 runs (at most 128 atoms): from 4.2 min (1 face) to 24 min (13 faces) on 16 vCPUs (AMD EPYC), summing to 35 min.", "r²SCAN relaxation in a fixed cell, 5 runs (cell with vacuum): from 28 s (56 atoms, 9 k-points, 6 steps) to 58 s (56 atoms, 6 k-points, 16 steps) on 16 vCPUs (AMD EPYC), summing to 3.4 min.", "r²SCAN single point, 6 runs (cell with vacuum): from 14 s (56 atoms, 6 k-points) to 33 s (84 atoms, 12 k-points) on 16 vCPUs (AMD EPYC), summing to 2.2 min.", "r²SCAN single point, 4 runs: from 18 s (28 atoms, 45 k-points) to 49 s (56 atoms, 4 k-points, cell with vacuum) on 4 vCPUs (AMD EPYC), summing to 1.8 min.", "r²SCAN single point with band energies, 2 runs (84 atoms, cell with vacuum): 66 s (9 k-points, bands at 14 k-points) and 79 s (12 k-points, bands at 22 k-points) on 16 vCPUs (AMD EPYC).", "r²SCAN single point with band energies, 2 runs (28 atoms, 24 k-points, bands at 1 k-point): 17 to 19 s each on 4 vCPUs (AMD EPYC).", "HSE06 single point with band energies, 2 runs (28 atoms, 24 k-points): 36 s (bands at 2 k-points) and 37 s (bands at 1 k-point) on 16 vCPUs (AMD EPYC).", "HSE06 single point, 2 runs (56 atoms, cell with vacuum): 71 s (6 k-points) and 75 s (4 k-points) on 16 vCPUs (AMD EPYC).", "Together these used 13 vCPU-hours.", "These runs were for 3 cuts of its faces together."]}}